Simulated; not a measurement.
{"formula": "Zr6RhSn", "space_group": "Pm-3", "property": "relaxed structure and formation energy", "method": {"name": "r²SCAN", "program": "dft", "known_error": "On alloys and other crystals with few anions or none in our tests, it missed measured formation enthalpies by 0.05 eV per atom and volumes by 1.5% on average. Its competing phases and elements may have used any of our builds. Put on one zero, their energies agreed within 0.13 meV per atom in nine of ten, but about one magnetic run in fifty ended in another state."}, "notes": ["A learned potential took the relaxation's first steps, and DFT finished it. No distortion of lower symmetry was looked for, except any that an order of spins or orbitals brings, so the crystal may be unstable against one.", "The values with spin–orbit coupling rest on a further run, with no atom moved. All the others leave it out.", "The hull is built from a list of measured and predicted phases of these elements, in the same method. Most of those were relaxed by a learned potential and then loosely by DFT, which in a few left the potential's cell as it was.", "In our tests the cohesive energies of 22 transition metals missed by 0.4 eV per atom on average, and a compound carries its elements' errors in proportion.", "The states at the Fermi level are averaged over about 0.1 eV.", "The formation energy is relative to ω-Zr (lower in r²SCAN than its usual form), fcc Rh and grey Sn.", "Our list of phases has no other structure of this formula, so none was compared.", "r²SCAN puts grey tin, the reference for Sn, about 0.1 eV per atom too far below white tin, the metal (against the real difference in Mehl et al., arXiv:2010.07168). So a metal's formation energy can be about 0.1 eV too high for each Sn atom, as our fit to measured intermetallics also finds, with a wide scatter. That changes its energy above the hull only where elemental Sn is a competing phase."], "values": {"formation_energy_eV_per_atom": -0.36, "energy_above_hull_meV_per_atom": 76, "cohesive_energy_eV_per_atom": 5.72, "band_gap_eV": 0.0, "states_at_fermi_level_per_eV_per_atom": 1.2, "unenhanced_sommerfeld_coefficient_mJ_per_K2_per_mol_of_atoms": 2.82, "density_g_per_cm3": 7.58, "volume_Å3_per_atom": 21.07, "magnetic_order": "none", "formation_energy_with_spin_orbit_eV_per_atom": -0.361, "band_gap_with_spin_orbit_eV": 0.0, "states_at_fermi_level_with_spin_orbit_per_eV_per_atom": 1.2, "dimensions_of_bonding": 3, "is_polar": false, "nearest_neighbours_Å": {"Zr–Zr": 2.67, "Zr–Rh": 3.07, "Zr–Sn": 3.11}, "neighbours": {"Zr": "10 Zr (1 at 2.67, 1 at 2.86 and 8 at 3.38 Å), 2 Rh at 3.07 Å and 2 Sn at 3.11 Å", "Rh": "12 Zr at 3.07 Å [distorted icosahedron]", "Sn": "12 Zr at 3.11 Å [icosahedron]"}, "lowest_mixture_of_other_formulas": [{"formula": "Zr6RhSn2", "space_group": "P-62m", "share_of_atoms": 0.562, "formation_energy_eV_per_atom": -0.577, "structure_is_by_analogy": true}, {"formula": "Zr", "share_of_atoms": 0.229}, {"formula": "Zr7Rh3", "space_group": "P6_3mc", "share_of_atoms": 0.208, "formation_energy_eV_per_atom": -0.532, "structure_is_from": "Alexandria"}], "energy_above_that_mixture_meV_per_atom": 76}, "structure": {"cell": {"a": 5.524}, "sites": [["Zr", "6f", 0.2413, 0, 0.5], ["Rh", "1a", 0, 0, 0], ["Sn", "1b", 0.5, 0.5, 0.5]], "relaxed_in": "r²SCAN", "before_relaxation": {"source": "a calculated one from the Alexandria database", "space_group": "Pm-3", "cell": {"a": 5.536}, "sites": [["Zr", "6f", 0.2435, 0, 0.5], ["Rh", "1a", 0, 0, 0], ["Sn", "1b", 0.5, 0.5, 0.5]]}}, "notes_on_the_results": {"notes": ["Weak moments appear on a coarse mesh of k-points, but not on the finest."]}, "run_times": {"relaxation_and_ground_state": ["The learned potential PET-MAD, first guess at the structure, which DFT may not use (8 atoms): 8 s on 4 vCPUs (AMD EPYC).", "r²SCAN single point, 13 runs (8 atoms): from 8 s (250 k-points, light settings) to 60 s (9×9×9 k-mesh, spin-polarised) on 4 vCPUs (Intel Xeon), summing to 6.4 min.", "r²SCAN single point, 5 runs (16 atoms, spin-polarised, light settings): from 5 s to 18 s (both of those: 5×5×5 k-mesh) on 16 vCPUs, summing to 52 s.", "r²SCAN relaxation (8 atoms, 250 k-points, spin-polarised, 5 steps): 57 s on 16 vCPUs (Intel Xeon).", "r²SCAN single point with band energies (8 atoms, 250 k-points, bands at 98 k-points): 25 s on 4 vCPUs (Intel Xeon).", "r²SCAN single point with density of states (8 atoms, 108 k-points, 864-point k-mesh for the density of states): 16 s on 4 vCPUs (Intel Xeon).", "r²SCAN+SOC single point with density of states (8 atoms, 108 k-points, 864-point k-mesh for the density of states): 11 s on 16 vCPUs (Intel Xeon).", "Together these used 61 vCPU-minutes."]}}